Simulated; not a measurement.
{"formula": "CeZnTl", "space_group": "P6_3/mmc", "property": "altermagnetism and spin splitting", "method": {"name": "r²SCAN", "program": "dft", "known_error": "Its classing of a given order agreed with a second analysis for all 137 antiferromagnets in our tests, so it is as sure as the calculated order and structure."}, "notes": ["The values leave out spin–orbit coupling.", "The remaining notes are on the crystal's structure and ground state.", "A real form can lie above another if it is made at high pressure or temperature. DFT can also misrank two forms, as r²SCAN puts rutile above anatase, and hcp Co above bcc.", "r²SCAN leaves the 4f electron of trivalent Ce at the Fermi level, which can make an insulator a metal. A partly filled 4f shell has several states in r²SCAN, and a calculation can end in one that is up to 0.1 eV per atom above the lowest.", "r²SCAN can give a metal moments that are too large, or that the real one lacks, and can choose the wrong order."], "caution": "The crystal's structure or ground state is in some doubt; see the notes after the results.", "structure": {"cell": {"a": 4.762, "c": 7.686}, "sites": [["Ce", "2a", 0, 0, 0], ["Zn", "2c", "1/3", "2/3", 0.25], ["Tl", "2d", "1/3", "2/3", 0.75]], "relaxed_in": "r²SCAN", "starting_structure": "a calculated one from the Materials Project"}, "values": {"is_altermagnet": false, "largest_spin_moment_within_a_sphere_μB": 1.15}, "ground_state": {"method": "r²SCAN", "program": "dft", "energy_above_hull_meV_per_atom": 40, "magnetic_order": "antiferromagnetic", "kind_of_order_is_decided_in_this_method": false}, "notes_on_the_results": {"notes": ["In the calculated order, spins are parallel out to 3.84 Å, and opposed in 2/3 of the Ce–Ce pairs at 4.76 Å and in 2/3 at 6.12 Å. The real crystal's pattern can be another.", "It isn't an altermagnet, since a translation takes one spin's atoms to the other's, which makes the two spins' bands the same at every k-point. None of the orders that were searched is one.", "The remaining notes are on the crystal's structure and ground state.", "The crystal lies 40 meV per atom above another structure of this formula, one from OQMD in space group P6_3mc.", "The magnetic order is undecided, since the lowest states are too close to rank with confidence."]}}